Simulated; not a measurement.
{"series": "Selective deposition: each inhibitor on aminated monoclinic HfO₂(001), with 3.8 bridging NH₂ and 3.8 bridging OH per nm²", "what_changes": "the inhibitor", "about": "These values are gathered from the members' own records, and the series may have further members that aren't given here. A pair of members is compared in the methods that have both. The methods disagree on it if two put it in opposite orders, each by more than any stated margin, and it's otherwise too close to tell if one is within that margin. Signs are counted likewise. A percentage is null where the mean size is within the margin. Agreement between methods doesn't show that they're right.", "quantities": [{"quantity": "the whole molecule's adsorption energy, in eV", "methods_and_checks": ["Plane-wave PAW DFT on slabs in the DFT code. Learned potentials proposed the structures, r²SCAN+rVV10 converged them, and any other method is a single point on those. Energies have no zero-point terms. The fastest of the searched reactions is taken for each member, by transition-state theory at 250 °C and 10 Pa, so its sort can change along the series. No rate can exceed the gas's collisions with a site. A star marks what is bound to the surface, and an amorphous face is one small patch, whose sites may not be typical. A product can fall back until its by-product leaves, or until a further step uses it up, which is assumed to take a second. An H atom that splits off an arriving molecule on a metal is assumed not to return. This method's transition states missed our check against measurements: r²SCAN+rVV10 put 18 of 19, mostly of small molecules on silicon and metals, lower against the gas than experiments do, and was off by 0.38 eV on average (76% of their mean size, or 3.7 decades in a rate at 250 °C), and rev-vdW-DF2 by 0.30 eV (59%). A second check judged r²SCAN+rVV10's mean errors by pass marks that we fixed beforehand. Its measurements are mostly of small molecules, and its desorptions mostly of weakly bound ones, near 200 K. The 55 free-energy barriers to desorption from metals were 22% off, mostly too high, which passes, but is no better than guessing one value for all (rev-vdW-DF2 was 30% off, mostly too low, and misses). Without Au and Ag r²SCAN+rVV10's error is 32%, which would miss. The 31 on bare oxides and graphite were 18% off, which passes (rev-vdW-DF2 was 29% off, and misses). The 20 prefactors of desorption were 1.5 decades off, mostly too high, which only just passes, but is no better than guessing one value for all. The 16 free-energy barriers to a first reaction on metals were 26% off, mostly too low, which misses (rev-vdW-DF2 was 26% off, mostly too low, and misses). The 14 free-energy barriers to a layer's decomposition on metals were 51% off, mostly too high, which misses, and is no better than guessing one value for all (rev-vdW-DF2 was 50% off, and misses). The worst was four times too high, in a perfect layer that left its fragments no free site, and 3 more layers gave no value. The 10 chances that a precursor reacts at a collision were 4.2 decades off, too high in 8, which misses, and is no better than guessing one value for all (rev-vdW-DF2 was 4.0 decades off, too high in 8, and misses). About half of those references are our estimates from the dose that saturates a face, whereas the calculation is for its best site. The 12 chances that H₂ or CH₄ reacts at a collision with a metal were 1.6 decades off, too high in 12, which passes (rev-vdW-DF2 was 1.0 decades off, too high in 10, and passes). The 43 full layers' densities were 27% off, which misses. On metals the outcome was right for 42 of 43 molecules that react on heating, and 18 of 27 that leave whole, which misses. Another 5 of its slowest cases hadn't ended. No rate was checked for a precursor of Mo, Ru or Hf, on a native oxide, or for any precursor on a layer. These are calculated steps on ideal slabs, and no forecast of whether or where a film grows, even where the methods agree. A rule that we built on such steps called 22 of 50 published cases of selective deposition rightly (44%), where always saying “no selectivity” gets 25."], "members": [{"member": "BuSH [butanethiol]", "r²SCAN+rVV10": -0.86, "rev-vdW-DF2": -0.69, "optB88-vdW": -0.87, "HSE06-D3(BJ)": -0.96, "ωB97M-V": -0.91}, {"member": "SiMe₃(NMe₂) [(dimethylamino)trimethylsilane]", "r²SCAN+rVV10": -0.72, "rev-vdW-DF2": -0.6, "optB88-vdW": -0.81, "HSE06-D3(BJ)": -0.86, "ωB97M-V": -0.77}]}, {"quantity": "the energy of the fastest reaction's top, from the reactants, in eV", "methods_and_checks": ["Plane-wave PAW DFT on slabs in the DFT code. Learned potentials proposed the structures, r²SCAN+rVV10 converged them, and any other method is a single point on those. Energies have no zero-point terms. The fastest of the searched reactions is taken for each member, by transition-state theory at 250 °C and 10 Pa, so its sort can change along the series. No rate can exceed the gas's collisions with a site. A star marks what is bound to the surface, and an amorphous face is one small patch, whose sites may not be typical. A product can fall back until its by-product leaves, or until a further step uses it up, which is assumed to take a second. An H atom that splits off an arriving molecule on a metal is assumed not to return. This method's transition states missed our check against measurements: r²SCAN+rVV10 put 18 of 19, mostly of small molecules on silicon and metals, lower against the gas than experiments do, and was off by 0.38 eV on average (76% of their mean size, or 3.7 decades in a rate at 250 °C), and rev-vdW-DF2 by 0.30 eV (59%). A second check judged r²SCAN+rVV10's mean errors by pass marks that we fixed beforehand. Its measurements are mostly of small molecules, and its desorptions mostly of weakly bound ones, near 200 K. The 55 free-energy barriers to desorption from metals were 22% off, mostly too high, which passes, but is no better than guessing one value for all (rev-vdW-DF2 was 30% off, mostly too low, and misses). Without Au and Ag r²SCAN+rVV10's error is 32%, which would miss. The 31 on bare oxides and graphite were 18% off, which passes (rev-vdW-DF2 was 29% off, and misses). The 20 prefactors of desorption were 1.5 decades off, mostly too high, which only just passes, but is no better than guessing one value for all. The 16 free-energy barriers to a first reaction on metals were 26% off, mostly too low, which misses (rev-vdW-DF2 was 26% off, mostly too low, and misses). The 14 free-energy barriers to a layer's decomposition on metals were 51% off, mostly too high, which misses, and is no better than guessing one value for all (rev-vdW-DF2 was 50% off, and misses). The worst was four times too high, in a perfect layer that left its fragments no free site, and 3 more layers gave no value. The 10 chances that a precursor reacts at a collision were 4.2 decades off, too high in 8, which misses, and is no better than guessing one value for all (rev-vdW-DF2 was 4.0 decades off, too high in 8, and misses). About half of those references are our estimates from the dose that saturates a face, whereas the calculation is for its best site. The 12 chances that H₂ or CH₄ reacts at a collision with a metal were 1.6 decades off, too high in 12, which passes (rev-vdW-DF2 was 1.0 decades off, too high in 10, and passes). The 43 full layers' densities were 27% off, which misses. On metals the outcome was right for 42 of 43 molecules that react on heating, and 18 of 27 that leave whole, which misses. Another 5 of its slowest cases hadn't ended. No rate was checked for a precursor of Mo, Ru or Hf, on a native oxide, or for any precursor on a layer. These are calculated steps on ideal slabs, and no forecast of whether or where a film grows, even where the methods agree. A rule that we built on such steps called 22 of 50 published cases of selective deposition rightly (44%), where always saying “no selectivity” gets 25."], "members": [{"member": "BuSH [butanethiol]", "note": "NH₂* + BuSH → SBu* + NH₃. In r²SCAN+rVV10 its products lie 0.31 eV above that top, which can matter more to its rate. Another reaction is quicker, but mostly turns back (BuSH → SBu* + H*, by S–H scission).", "r²SCAN+rVV10": -0.39, "rev-vdW-DF2": -0.24, "optB88-vdW": -0.36, "HSE06-D3(BJ)": -0.46, "ωB97M-V": -0.22}, {"member": "SiMe₃(NMe₂) [(dimethylamino)trimethylsilane]", "note": "O–H* + SiMe₃(NMe₂) → O–SiMe₃* + HNMe₂. Its top is the highest structure on the lowest way through all that DFT's search calculated, and may be no true saddle. Another reaction is quicker, but mostly turns back (SiMe₃(NMe₂) → SiMe₃* + NMe₂*).", "r²SCAN+rVV10": 0.43, "rev-vdW-DF2": 0.59, "optB88-vdW": 0.35, "HSE06-D3(BJ)": 0.45, "ωB97M-V": 0.35}]}, {"quantity": "the fastest reaction's barrier from the bound molecule, in eV", "methods_and_checks": ["Plane-wave PAW DFT on slabs in the DFT code. Learned potentials proposed the structures, r²SCAN+rVV10 converged them, and any other method is a single point on those. Energies have no zero-point terms. The fastest of the searched reactions is taken for each member, by transition-state theory at 250 °C and 10 Pa, so its sort can change along the series. No rate can exceed the gas's collisions with a site. A star marks what is bound to the surface, and an amorphous face is one small patch, whose sites may not be typical. A product can fall back until its by-product leaves, or until a further step uses it up, which is assumed to take a second. An H atom that splits off an arriving molecule on a metal is assumed not to return. This method's transition states missed our check against measurements: r²SCAN+rVV10 put 18 of 19, mostly of small molecules on silicon and metals, lower against the gas than experiments do, and was off by 0.38 eV on average (76% of their mean size, or 3.7 decades in a rate at 250 °C), and rev-vdW-DF2 by 0.30 eV (59%). A second check judged r²SCAN+rVV10's mean errors by pass marks that we fixed beforehand. Its measurements are mostly of small molecules, and its desorptions mostly of weakly bound ones, near 200 K. The 55 free-energy barriers to desorption from metals were 22% off, mostly too high, which passes, but is no better than guessing one value for all (rev-vdW-DF2 was 30% off, mostly too low, and misses). Without Au and Ag r²SCAN+rVV10's error is 32%, which would miss. The 31 on bare oxides and graphite were 18% off, which passes (rev-vdW-DF2 was 29% off, and misses). The 20 prefactors of desorption were 1.5 decades off, mostly too high, which only just passes, but is no better than guessing one value for all. The 16 free-energy barriers to a first reaction on metals were 26% off, mostly too low, which misses (rev-vdW-DF2 was 26% off, mostly too low, and misses). The 14 free-energy barriers to a layer's decomposition on metals were 51% off, mostly too high, which misses, and is no better than guessing one value for all (rev-vdW-DF2 was 50% off, and misses). The worst was four times too high, in a perfect layer that left its fragments no free site, and 3 more layers gave no value. The 10 chances that a precursor reacts at a collision were 4.2 decades off, too high in 8, which misses, and is no better than guessing one value for all (rev-vdW-DF2 was 4.0 decades off, too high in 8, and misses). About half of those references are our estimates from the dose that saturates a face, whereas the calculation is for its best site. The 12 chances that H₂ or CH₄ reacts at a collision with a metal were 1.6 decades off, too high in 12, which passes (rev-vdW-DF2 was 1.0 decades off, too high in 10, and passes). The 43 full layers' densities were 27% off, which misses. On metals the outcome was right for 42 of 43 molecules that react on heating, and 18 of 27 that leave whole, which misses. Another 5 of its slowest cases hadn't ended. No rate was checked for a precursor of Mo, Ru or Hf, on a native oxide, or for any precursor on a layer. These are calculated steps on ideal slabs, and no forecast of whether or where a film grows, even where the methods agree. A rule that we built on such steps called 22 of 50 published cases of selective deposition rightly (44%), where always saying “no selectivity” gets 25."], "members": [{"member": "BuSH [butanethiol]", "note": "NH₂* + BuSH → SBu* + NH₃. In r²SCAN+rVV10 its products lie 0.31 eV above that top, which can matter more to its rate. Another reaction is quicker, but mostly turns back (BuSH → SBu* + H*, by S–H scission).", "r²SCAN+rVV10": 0.46, "rev-vdW-DF2": 0.45, "optB88-vdW": 0.51, "HSE06-D3(BJ)": 0.5, "ωB97M-V": 0.69}, {"member": "SiMe₃(NMe₂) [(dimethylamino)trimethylsilane]", "note": "O–H* + SiMe₃(NMe₂) → O–SiMe₃* + HNMe₂. Its top is the highest structure on the lowest way through all that DFT's search calculated, and may be no true saddle. Another reaction is quicker, but mostly turns back (SiMe₃(NMe₂) → SiMe₃* + NMe₂*).", "r²SCAN+rVV10": 1.15, "rev-vdW-DF2": 1.19, "optB88-vdW": 1.17, "HSE06-D3(BJ)": 1.31, "ωB97M-V": 1.12}]}, {"quantity": "the fastest reaction's effective free-energy barrier G at 250 °C and 10 Pa, in eV, such that its rate for a site is (kT/h) exp(−G/kT)", "methods_and_checks": ["Plane-wave PAW DFT on slabs in the DFT code. Learned potentials proposed the structures, r²SCAN+rVV10 converged them, and any other method is a single point on those. Energies have no zero-point terms. The fastest of the searched reactions is taken for each member, by transition-state theory at 250 °C and 10 Pa, so its sort can change along the series. No rate can exceed the gas's collisions with a site. A star marks what is bound to the surface, and an amorphous face is one small patch, whose sites may not be typical. A product can fall back until its by-product leaves, or until a further step uses it up, which is assumed to take a second. An H atom that splits off an arriving molecule on a metal is assumed not to return. This method's transition states missed our check against measurements: r²SCAN+rVV10 put 18 of 19, mostly of small molecules on silicon and metals, lower against the gas than experiments do, and was off by 0.38 eV on average (76% of their mean size, or 3.7 decades in a rate at 250 °C), and rev-vdW-DF2 by 0.30 eV (59%). A second check judged r²SCAN+rVV10's mean errors by pass marks that we fixed beforehand. Its measurements are mostly of small molecules, and its desorptions mostly of weakly bound ones, near 200 K. The 55 free-energy barriers to desorption from metals were 22% off, mostly too high, which passes, but is no better than guessing one value for all (rev-vdW-DF2 was 30% off, mostly too low, and misses). Without Au and Ag r²SCAN+rVV10's error is 32%, which would miss. The 31 on bare oxides and graphite were 18% off, which passes (rev-vdW-DF2 was 29% off, and misses). The 20 prefactors of desorption were 1.5 decades off, mostly too high, which only just passes, but is no better than guessing one value for all. The 16 free-energy barriers to a first reaction on metals were 26% off, mostly too low, which misses (rev-vdW-DF2 was 26% off, mostly too low, and misses). The 14 free-energy barriers to a layer's decomposition on metals were 51% off, mostly too high, which misses, and is no better than guessing one value for all (rev-vdW-DF2 was 50% off, and misses). The worst was four times too high, in a perfect layer that left its fragments no free site, and 3 more layers gave no value. The 10 chances that a precursor reacts at a collision were 4.2 decades off, too high in 8, which misses, and is no better than guessing one value for all (rev-vdW-DF2 was 4.0 decades off, too high in 8, and misses). About half of those references are our estimates from the dose that saturates a face, whereas the calculation is for its best site. The 12 chances that H₂ or CH₄ reacts at a collision with a metal were 1.6 decades off, too high in 12, which passes (rev-vdW-DF2 was 1.0 decades off, too high in 10, and passes). The 43 full layers' densities were 27% off, which misses. On metals the outcome was right for 42 of 43 molecules that react on heating, and 18 of 27 that leave whole, which misses. Another 5 of its slowest cases hadn't ended. No rate was checked for a precursor of Mo, Ru or Hf, on a native oxide, or for any precursor on a layer. These are calculated steps on ideal slabs, and no forecast of whether or where a film grows, even where the methods agree. A rule that we built on such steps called 22 of 50 published cases of selective deposition rightly (44%), where always saying “no selectivity” gets 25."], "members": [{"member": "BuSH [butanethiol]", "note": "NH₂* + BuSH → SBu* + NH₃. In r²SCAN+rVV10 its products lie 0.31 eV above that top, which can matter more to its rate. Another reaction is quicker, but mostly turns back (BuSH → SBu* + H*, by S–H scission). In r²SCAN+rVV10 that rate is 10^2.3 s⁻¹.", "rev-vdW-DF2": 1.25, "optB88-vdW": 1.13, "HSE06-D3(BJ)": 1.04, "ωB97M-V": 1.27}, {"member": "SiMe₃(NMe₂) [(dimethylamino)trimethylsilane]", "note": "O–H* + SiMe₃(NMe₂) → O–SiMe₃* + HNMe₂. Its top is the highest structure on the lowest way through all that DFT's search calculated, and may be no true saddle. Another reaction is quicker, but mostly turns back (SiMe₃(NMe₂) → SiMe₃* + NMe₂*). In r²SCAN+rVV10 that rate is 10^-9.3 s⁻¹.", "r²SCAN+rVV10": 2.32, "rev-vdW-DF2": 2.48, "optB88-vdW": 2.24, "HSE06-D3(BJ)": 2.33, "ωB97M-V": 2.23}]}]}